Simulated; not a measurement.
{"formula": "ScNi3Si2", "space_group": "P6/mmm", "property": "magnetic ground state among collinear orders", "method": {"name": "r²SCAN", "program": "dft", "known_error": "On metals of V to Ni other than oxides and halides in our tests, it told rightly whether a magnet has a net moment or is an antiferromagnet in 82 of 96, made strong magnets' net moments 14% too large on average, and gave moments to 13 of 22 that have no magnetic order. Its competing phases and elements may have used any of our builds. Put on one zero, their energies agreed within 0.13 meV per atom in nine of ten, but about one magnetic run in fifty ended in another state."}, "notes": ["The moments are spins alone, and a site's is that within a sphere whose radius is about 0.4 of its atom's shortest bond.", "The polarisation is averaged over about 0.1 eV.", "Moments that are too large can reverse the polarisation's sign, as they do in iron.", "In our tests r²SCAN made most magnetic metals' net moments too large, a few by over half. A weak moment can be several times too large, and even a large one may not be real."], "caution": "Some of these results are doubtful; see the notes after them.", "values": {"magnetic_order": "ferromagnetic", "kind_of_order_is_decided_in_this_method": true, "net_moment_μB_per_formula_unit": 0.74, "magnetisation_T": 0.11, "site_moments_μB": {"Sc": 0.06, "Ni": 0.23}, "spin_polarisation_at_fermi_level_percent": 12, "list_of_orders": [{"order": "parallel spins", "energy_meV_per_magnetic_atom": 0}, {"order": "no moments", "energy_meV_per_magnetic_atom": 4.7}]}, "structure": {"cell": {"a": 4.962, "c": 3.617}, "sites": [["Sc", "1a", 0, 0, 0], ["Ni", "3g", 0.5, 0, 0.5], ["Si", "2c", "1/3", "2/3", 0]], "relaxed_in": "r²SCAN", "starting_structure": "a calculated one from the Alexandria database"}, "ground_state": {"method": "r²SCAN", "program": "dft", "energy_above_hull_meV_per_atom": 52}, "notes_on_the_results": {"notes": ["By their coarse meshes of k-points, the list's energies can be several meV off.", "Another structure of this formula, one from Alexandria in space group C2/m, lies 46 meV per atom below the crystal.", "DFT often gives a metal weak moments that the real one lacks, so this one's may not be real.", "This is the lowest state found from seven collinear starts. The list's distances and energies, per Ni, are from rougher runs with fewer k-points, on the structure relaxed from parallel spins. With the two compared states relaxed and with the full k-points, the best other state lies 4.3 meV per Ni higher."]}}